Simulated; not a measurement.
{"formula": "PtCu2Au", "space_group": "P4/mmm", "property": "Bader charges", "method": {"name": "r²SCAN, with Bader's analysis of the density", "program": "our DFT code", "known_error": "In our tests on over 100 crystals, our DFT code's and VASP's mean charges of an element differed by 0.01 e in the median, and by about 0.3 e at most, in perchlorates, where our DFT code's match a calculation with all the electrons."}, "notes": ["A Bader charge is not an oxidation state: in a salt it's usually smaller, and in an alloy it also counts how the atoms share the space.", "Our own script averages the atoms' charges, and gives any maximum of the density on a bond between two like atoms of a non-metal or metalloid to those atoms.", "Electrons between the atoms, as in an electride, count as an atom's unless the density has a maximum there.", "The values leave out spin–orbit coupling."], "values": {"mean_charges_e": {"Pt": -0.45, "Cu": 0.38, "Au": -0.31}, "mean_basin_volumes_Å3": {"Pt": 17.2, "Cu": 10.5, "Au": 17.6}}, "structure": {"cell": {"a": 2.811, "c": 7.064}, "sites": [["Pt", "1a", 0, 0, 0], ["Cu", "2h", 0.5, 0.5, 0.2416], ["Au", "1b", 0, 0, 0.5]], "relaxed_in": "r²SCAN", "starting_structure": "a calculated one from the Alexandria database"}, "ground_state": {"method": "r²SCAN", "program": "our DFT code", "energy_above_hull_meV_per_atom": 0, "magnetic_order": "none"}, "run_times": {"this_property": ["Our DFT code, r²SCAN single point with Bader charges (4 atoms, 3,888 k-points): 26 s on 4 vCPUs (AMD EPYC)."]}}